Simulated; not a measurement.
{"series": "A radical breaks one of a surface atom's bonds (the etchant: H; the surface: α-cristobalite SiO₂(101) with 4.9 single silanols per nm²; the site: 1; the atom's end groups at first: F; the atom that the radical attacks: its neighbour; the kind of bond: one to the solid; the earlier steps' gas: HF)", "what_changes": "the number of earlier steps on that atom", "about": "These values are gathered from the members' own records, and the series may have further members that aren't given here. A pair of members is compared in the methods that have both. The methods disagree on it if two put it in opposite orders, each by more than any stated margin, and it's otherwise too close to tell if one is within that margin. Signs are counted likewise. A percentage is null where the mean size is within the margin. Agreement between methods doesn't show that they're right.", "quantities": [{"quantity": "the adsorption energy, in eV", "methods_and_checks": [{"for": ["0, (*O)₃SiF, bond to *O (a back bond)"], "about": "Plane-wave PAW DFT on slabs in VASP 6.6.1, with no zero-point terms. A learned potential proposed the structures, r²SCAN+rVV10 converged them, and any other method is a single point on those. For five abstractions of H from silanes and germane by H or Br atoms in the gas, whose measured activation energies are 0.03 to 0.22 eV, r²SCAN+rVV10 and HSE06-D3(BJ) gave no barrier, and CCSD(T) on r²SCAN+rVV10's paths was 67% too low, so all missed our mark. The highest step of one atom's removal didn't predict the measured activation energies of eight whole etches of Si and SiO₂, and missed our mark. Three of those, all by halogens or their atoms, had a stage for which no path to a stable product was found, and the other five were off by 0.8 eV on average (about 80%). These checks, and any counts of repeated searches, are from calculations in our DFT code, another code. The quickest 26 of 28 steps that were searched afresh in both codes had the same sort of outcome, though in one a search found only a part of the path. Their r²SCAN+rVV10 barriers and other energies differed by a mean 0.018 eV (under 2%), and by at most 0.05 eV but for two reaction energies (0.13 and 0.28 eV), whose searches probably found different products. The other 2 weren't compared. RPBE has no dispersion term, so can put a state that dispersion binds, as it does a large adsorbed molecule, far too high. The methods' agreement is therefore also counted without it. A value “on a cluster” is a hybrid's on the slab, corrected to the named method on a cluster that is cut from it, and so isn't independent of that hybrid's."}, {"for": ["1, (*O)₂SiF₂, bond to *O (a back bond)", "2, (*O)SiF₃, bond to *O (a back bond)"], "about": "Plane-wave PAW DFT on slabs in VASP 6.6.1, with no zero-point terms. A learned potential proposed the structures, r²SCAN+rVV10 converged them, and any other method is a single point on those. For five abstractions of H from silanes and germane by H or Br atoms in the gas, whose measured activation energies are 0.03 to 0.22 eV, r²SCAN+rVV10 and HSE06-D3(BJ) gave no barrier, and CCSD(T) on r²SCAN+rVV10's paths was 67% too low, so all missed our mark. The highest step of one atom's removal didn't predict the measured activation energies of eight whole etches of Si and SiO₂, and missed our mark. Three of those, all by halogens or their atoms, had a stage for which no path to a stable product was found, and the other five were off by 0.8 eV on average (about 80%). These checks, and any counts of repeated searches, are from calculations in our DFT code, another code. The quickest 26 of 28 steps that were searched afresh in both codes had the same sort of outcome, though in one a search found only a part of the path. Their r²SCAN+rVV10 barriers and other energies differed by a mean 0.018 eV (under 2%), and by at most 0.05 eV but for two reaction energies (0.13 and 0.28 eV), whose searches probably found different products. The other 2 weren't compared. RPBE has no dispersion term, so can put a state that dispersion binds, as it does a large adsorbed molecule, far too high. The methods' agreement is therefore also counted without it."}], "members": [{"member": "0, (*O)₃SiF, bond to *O (a back bond)", "note": "Its own record lists a doubt.", "r²SCAN+rVV10": -0.08, "CCSD(T) on a cluster": -0.03, "HSE06-D3(BJ)": -0.05, "rev-vdW-DF2": -0.07, "RPBE": 0.06, "ωB97M-V on a cluster": -0.02}, {"member": "1, (*O)₂SiF₂, bond to *O (a back bond)", "note": "Its own record lists a doubt.", "r²SCAN+rVV10": -0.07, "HSE06-D3(BJ)": -0.02, "rev-vdW-DF2": -0.06, "RPBE": 0.06}, {"member": "2, (*O)SiF₃, bond to *O (a back bond)", "note": "Its own record lists a doubt.", "r²SCAN+rVV10": -0.08, "HSE06-D3(BJ)": -0.03, "rev-vdW-DF2": -0.07, "RPBE": 0.11}], "agreement": {"margin": 0.03, "all methods but CCSD(T) on a cluster and RPBE and ωB97M-V on a cluster": {"on_each_member's_sign": {"agree": 1, "disagree": 0, "too_close_to_tell": 2}, "on_each_pair's_order": {"agree": 0, "disagree": 0, "too_close_to_tell": 3}}, "all methods": {"on_each_member's_sign": {"agree": 0, "disagree": 3}, "on_each_pair's_order": {"agree": 0, "disagree": 0, "too_close_to_tell": 3}}, "HSE06-D3(BJ) against r²SCAN+rVV10": {"on_each_member's_sign": {"agree": 1, "disagree": 0, "too_close_to_tell": 2}, "on_each_pair's_order": {"agree": 0, "disagree": 0, "too_close_to_tell": 3}, "mean_difference": 0.0433, "mean_absolute_difference_as_percent_of_the_mean_size": 56.5, "mean_absolute_difference_in_changes_between_members_as_percent_of_their_mean_size": null}, "rev-vdW-DF2 against r²SCAN+rVV10": {"on_each_member's_sign": {"agree": 3, "disagree": 0}, "on_each_pair's_order": {"agree": 0, "disagree": 0, "too_close_to_tell": 3}, "mean_difference": 0.01, "mean_absolute_difference_as_percent_of_the_mean_size": 13.0, "mean_absolute_difference_in_changes_between_members_as_percent_of_their_mean_size": null}, "RPBE against r²SCAN+rVV10": {"on_each_member's_sign": {"agree": 0, "disagree": 3}, "on_each_pair's_order": {"agree": 0, "disagree": 0, "too_close_to_tell": 3}, "mean_difference": 0.153, "mean_absolute_difference_as_percent_of_the_mean_size": 200.0, "mean_absolute_difference_in_changes_between_members_as_percent_of_their_mean_size": null}}}, {"quantity": "the reaction energy, in eV", "methods_and_checks": [{"for": ["0, (*O)₃SiF, bond to *O (a back bond)"], "about": "Plane-wave PAW DFT on slabs in VASP 6.6.1, with no zero-point terms. A learned potential proposed the structures, r²SCAN+rVV10 converged them, and any other method is a single point on those. For five abstractions of H from silanes and germane by H or Br atoms in the gas, whose measured activation energies are 0.03 to 0.22 eV, r²SCAN+rVV10 and HSE06-D3(BJ) gave no barrier, and CCSD(T) on r²SCAN+rVV10's paths was 67% too low, so all missed our mark. The highest step of one atom's removal didn't predict the measured activation energies of eight whole etches of Si and SiO₂, and missed our mark. Three of those, all by halogens or their atoms, had a stage for which no path to a stable product was found, and the other five were off by 0.8 eV on average (about 80%). These checks, and any counts of repeated searches, are from calculations in our DFT code, another code. The quickest 26 of 28 steps that were searched afresh in both codes had the same sort of outcome, though in one a search found only a part of the path. Their r²SCAN+rVV10 barriers and other energies differed by a mean 0.018 eV (under 2%), and by at most 0.05 eV but for two reaction energies (0.13 and 0.28 eV), whose searches probably found different products. The other 2 weren't compared. RPBE has no dispersion term, so can put a state that dispersion binds, as it does a large adsorbed molecule, far too high. The methods' agreement is therefore also counted without it. A value “on a cluster” is a hybrid's on the slab, corrected to the named method on a cluster that is cut from it, and so isn't independent of that hybrid's."}, {"for": ["1, (*O)₂SiF₂, bond to *O (a back bond)", "2, (*O)SiF₃, bond to *O (a back bond)"], "about": "Plane-wave PAW DFT on slabs in VASP 6.6.1, with no zero-point terms. A learned potential proposed the structures, r²SCAN+rVV10 converged them, and any other method is a single point on those. For five abstractions of H from silanes and germane by H or Br atoms in the gas, whose measured activation energies are 0.03 to 0.22 eV, r²SCAN+rVV10 and HSE06-D3(BJ) gave no barrier, and CCSD(T) on r²SCAN+rVV10's paths was 67% too low, so all missed our mark. The highest step of one atom's removal didn't predict the measured activation energies of eight whole etches of Si and SiO₂, and missed our mark. Three of those, all by halogens or their atoms, had a stage for which no path to a stable product was found, and the other five were off by 0.8 eV on average (about 80%). These checks, and any counts of repeated searches, are from calculations in our DFT code, another code. The quickest 26 of 28 steps that were searched afresh in both codes had the same sort of outcome, though in one a search found only a part of the path. Their r²SCAN+rVV10 barriers and other energies differed by a mean 0.018 eV (under 2%), and by at most 0.05 eV but for two reaction energies (0.13 and 0.28 eV), whose searches probably found different products. The other 2 weren't compared. RPBE has no dispersion term, so can put a state that dispersion binds, as it does a large adsorbed molecule, far too high. The methods' agreement is therefore also counted without it."}], "members": [{"member": "0, (*O)₃SiF, bond to *O (a back bond)", "note": "Its own record lists a doubt. It's to the lowest product found, which is at another bond or site than the path. The path's own is +0.83 eV in r²SCAN+rVV10.", "r²SCAN+rVV10": 0.61, "HSE06-D3(BJ)": 0.66, "rev-vdW-DF2": 0.4, "RPBE": 0.58}, {"member": "1, (*O)₂SiF₂, bond to *O (a back bond)", "note": "Its own record lists a doubt. It's to the lowest product found.", "r²SCAN+rVV10": 0.62, "HSE06-D3(BJ)": 0.62, "rev-vdW-DF2": 0.38, "RPBE": 0.41}, {"member": "2, (*O)SiF₃, bond to *O (a back bond)", "note": "Its own record lists a doubt.", "r²SCAN+rVV10": 0.83, "HSE06-D3(BJ)": 0.84, "rev-vdW-DF2": 0.53, "RPBE": 0.13}], "agreement": {"margin": 0.03, "all methods but RPBE": {"on_each_member's_sign": {"agree": 3, "disagree": 0}, "on_each_pair's_order": {"agree": 2, "disagree": 0, "too_close_to_tell": 1}}, "all methods": {"on_each_member's_sign": {"agree": 3, "disagree": 0}, "on_each_pair's_order": {"agree": 0, "disagree": 2, "too_close_to_tell": 1}}, "HSE06-D3(BJ) against r²SCAN+rVV10": {"on_each_member's_sign": {"agree": 3, "disagree": 0}, "on_each_pair's_order": {"agree": 2, "disagree": 0, "too_close_to_tell": 1}, "mean_difference": 0.02, "mean_absolute_difference_as_percent_of_the_mean_size": 2.9, "mean_absolute_difference_in_changes_between_members_as_percent_of_their_mean_size": 22.7}, "rev-vdW-DF2 against r²SCAN+rVV10": {"on_each_member's_sign": {"agree": 3, "disagree": 0}, "on_each_pair's_order": {"agree": 2, "disagree": 0, "too_close_to_tell": 1}, "mean_difference": -0.25, "mean_absolute_difference_as_percent_of_the_mean_size": 36.4, "mean_absolute_difference_in_changes_between_members_as_percent_of_their_mean_size": 40.9}, "RPBE against r²SCAN+rVV10": {"on_each_member's_sign": {"agree": 3, "disagree": 0}, "on_each_pair's_order": {"agree": 0, "disagree": 2, "too_close_to_tell": 1}, "mean_difference": -0.313, "mean_absolute_difference_as_percent_of_the_mean_size": 45.6, "mean_absolute_difference_in_changes_between_members_as_percent_of_their_mean_size": 304.5}}}]}